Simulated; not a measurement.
{"formula": "RbAgCrTe3", "space_group": "P2_1/m", "property": "magnetic ground state among collinear orders", "method": {"name": "r²SCAN+rVV10", "program": "dft", "known_error": "On metals of V to Ni other than oxides and halides in our tests, it told rightly whether a magnet has a net moment or is an antiferromagnet in 82 of 96, made strong magnets' net moments 14% too large on average, and gave moments to 13 of 22 that have no magnetic order. Its competing phases and elements may have used any of our builds. Put on one zero, their energies agreed within 0.13 meV per atom in nine of ten, but about one magnetic run in fifty ended in another state."}, "notes": ["The moments are spins alone, and a site's is that within a sphere whose radius is about 0.4 of its atom's shortest bond.", "A label such as Te1 counts that element's sites, in the structure's order.", "The values with spin–orbit coupling rest on a further run, with no atom moved and the spins started along c. All the others leave it out.", "The polarisation is averaged over about 0.1 eV.", "Moments that are too large can reverse the polarisation's sign, as they do in iron.", "In our tests, without rVV10, r²SCAN made most magnetic metals' net moments too large, a few by over half. A weak moment can be several times too large, and even a large one may not be real."], "caution": "Some of these results are doubtful; see the notes after them.", "structure": {"cell": {"a": 9.012, "b": 4.042, "c": 10.668, "beta": 112.99}, "sites": [["Rb", "2e", 0.2344, 0.25, 0.2768], ["Ag", "2e", 0.0617, 0.25, 0.6021], ["Cr", "2e", 0.6736, 0.25, 0.1479], ["Te", "2e", 0.1305, 0.25, 0.8771], ["Te", "2e", 0.5409, 0.25, 0.8695], ["Te", "2e", 0.7301, 0.25, 0.4225]], "relaxed_in": "r²SCAN+rVV10", "starting_structure": "a calculated one from the Alexandria database"}, "values": {"magnetic_order": "ferromagnetic", "kind_of_order_is_decided_in_this_method": false, "net_moment_μB_per_formula_unit": 2.74, "magnetisation_T": 0.18, "site_moments_μB": {"Cr": 3.11, "Te1": -0.12, "Te2": -0.17, "Te3": -0.07}, "spin_polarisation_at_fermi_level_percent": 34, "with_spin_orbit": {"sizes_of_spin_moments_μB": {"Cr": 3.11, "Te": 0.13}, "net_spin_moment_μB_per_formula_unit": 2.7}, "without_it_on_the_same_k_points": {"sizes_of_spin_moments_μB": {"Cr": 3.11, "Te": {"from": 0.08, "to": 0.18}}, "net_spin_moment_μB_per_formula_unit": 2.69}, "list_of_orders": [{"order": "parallel spins", "energy_meV_per_magnetic_atom": 0}, {"order": "spins opposed in none of the Cr–Cr pairs at 4.02 Å, none at 7.78 Å and all at 7.95 Å", "energy_meV_per_magnetic_atom": 1.5}, {"order": "spins opposed in none of the Cr–Cr pairs at 4.02 Å, all at 7.78 Å and none at 7.95 Å", "energy_meV_per_magnetic_atom": 7.6}, {"order": "spins opposed in none of the Cr–Cr pairs at 4.02 Å, all at 7.78 Å and all at 7.95 Å", "energy_meV_per_magnetic_atom": 8.2}, {"order": "spins opposed in all of the Cr–Cr pairs at 4.02 Å, none at 7.78 Å and none at 7.95 Å", "energy_meV_per_magnetic_atom": 30}]}, "ground_state": {"method": "r²SCAN+rVV10", "program": "dft", "energy_above_hull_meV_per_atom": 34}, "notes_on_the_results": {"notes": ["By their coarse meshes of k-points, the list's energies can be several meV off.", "The magnetic order is undecided, since the lowest states are too close to rank with confidence. One of them has opposed spins and no net moment, and the values are for another.", "This is the lowest state found from ten collinear starts. The list's distances and energies, per Cr, are from rougher runs with fewer k-points, on the structure relaxed from parallel spins. With the full k-points, and relaxed only where that promised a gain, the best other state lies 1.0 meV per Cr higher. The list leaves out further states, from +26 up."]}}